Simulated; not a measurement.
{"formula": "C18H34N4O10U", "space_group": "P-1", "property": "relaxed structure and formation energy", "method": {"name": "r²SCAN+rVV10", "program": "dft", "known_error": "On molecular and organic crystals with hydrogen in our tests, none with a Hubbard U, it put 14 formation energies 0.1 eV per atom below their measured enthalpies, and made volumes 5% too small, on average. Its competing phases and elements may have used any of our builds. Put on one zero, their energies agreed within 0.13 meV per atom in nine of ten, but about one magnetic run in fifty ended in another state."}, "notes": ["The values with spin–orbit coupling rest on a further run, with no atom moved. All the others leave it out. With Pa to Cm we haven't tested the coupling's effect on the formation energy against measurement, and it can differ much between functionals and between programs.", "The hull is built from a list of measured and predicted phases of these elements, in the same method. Most of those were relaxed by a learned potential and then loosely by DFT, which in a few left the potential's cell as it was.", "In our tests the cohesive energies of Th to Cm missed by up to 1 eV per atom.", "The formation energy leaves out zero-point energy, which matters with so much hydrogen.", "The cohesive energy is relative to free atoms, and not to free molecules.", "An organic compound can lie far above the hull and still keep, since its bonds change only over high barriers.", "The groups are judged by their atoms' distances, and leave out bonds to metals.", "A label such as N1 counts that element's sites, in the structure's order.", "The formation energy is relative to N₂ molecules, H₂ molecules, α-U, graphite and O₂ molecules.", "Our list of phases has no other structure of this formula, so none was compared.", "Uranium has no stable isotope, so this crystal is radioactive.", "In a crystal of molecules, the gap in r²SCAN+rVV10 was typically 35 to 45% narrower than by G₀W₀ in our tests.", "With spin–orbit coupling a gap in r²SCAN+rVV10 is usually too narrow, so it needn't be nearer the real one than the gap without."], "values": {"formation_energy_eV_per_atom": -0.432, "energy_above_hull_meV_per_atom": 236, "cohesive_energy_eV_per_atom": 4.49, "band_gap_eV": 2.2, "gap_is_direct": true, "least_direct_gap_eV": 2.2, "density_g_per_cm3": 1.98, "volume_Å3_per_atom": 8.82, "magnetic_order": "none", "formation_energy_with_spin_orbit_eV_per_atom": -0.433, "band_gap_with_spin_orbit_eV": 2.01, "least_direct_gap_with_spin_orbit_eV": 2.01, "covalent_groups_of_non_metals_per_formula_unit": {"NO3": 2, "C9H17NO": 2}, "dimensions_of_bonding": 0, "is_polar": false, "nearest_neighbours_Å": {"H–C": 1.09, "N–O": 1.21, "C–O": 1.26, "N–C": 1.33, "U–O": 1.78}, "neighbours": {"N1": "3 O (1 at 1.21, 1 at 1.27 and 1 at 1.28 Å)", "N2": "3 C (1 at 1.33, 1 at 1.47 and 1 at 1.49 Å)", "H1, H2, H3, H4, H5, H6, H7, H8, H9, H10, H11, H12, H13, H14, H15, H16 and H17": "1 C at 1.09 Å", "U": "8 O (2 at 1.78 and 6 at 2.36 to 2.53 Å, the nearest two 180° apart) [distorted UO₈ hexagonal bipyramid]", "C1, C7 and C9": "2 H at 1.09 Å (107 to 108° apart) and 2 C at 1.50 to 1.54 Å (C–C–C 104 to 115°)", "C2, C4 and C6": "3 H at 1.09 Å and 1 C at 1.52 to 1.53 Å", "C3": "1 N at 1.49 Å and 3 C (2 at 1.53 and 1 at 1.54 Å)", "C5": "1 O at 1.26 Å, 1 N at 1.33 Å (O–C–N 124°) and 1 C at 1.50 Å", "C8": "2 H at 1.09 Å (108° apart), 1 N at 1.47 Å and 1 C at 1.53 Å (N–C–C 103°)", "O1": "1 C at 1.26 Å and 1 U at 2.36 Å", "O2 and O4": "1 N at 1.27 to 1.28 Å and 1 U at 2.52 to 2.53 Å", "O3": "1 U at 1.78 Å", "O5": "1 N at 1.21 Å"}, "lowest_mixture_of_other_formulas": [{"formula": "NH3·H2O", "space_group": "Pbca", "share_of_atoms": 0.418, "formation_energy_eV_per_atom": -0.675}, {"formula": "C", "share_of_atoms": 0.246}, {"formula": "H2O", "space_group": "R-3", "share_of_atoms": 0.179, "formation_energy_eV_per_atom": -1.067, "structure_is_from": "the Materials Project"}, {"formula": "CH4", "space_group": "I-43m", "share_of_atoms": 0.112, "formation_energy_eV_per_atom": -0.258, "structure_is_from": "the Materials Project"}, {"formula": "UO2", "space_group": "Cmce", "share_of_atoms": 0.045, "formation_energy_eV_per_atom": -3.712, "structure_is_from": "our own calculations"}], "energy_above_that_mixture_meV_per_atom": 236}, "structure": {"cell": {"a": 7.121, "b": 8.916, "c": 10.146, "alpha": 105.45, "beta": 102.95, "gamma": 98.11}, "sites": [["N", "2i", 0.2312, 0.2458, 0.2712], ["N", "2i", 0.2773, 0.3022, 0.7609], ["H", "2i", 0.0262, 0.7142, 0.5017], ["H", "2i", 0.0832, 0.8642, 0.4247], ["H", "2i", 0.1081, 0.6723, 0.2111], ["H", "2i", 0.1111, 0.5202, 0.2902], ["H", "2i", 0.1419, 0.6225, 0.9538], ["H", "2i", 0.1903, 0.4497, 0.9982], ["H", "2i", 0.1827, 0.6548, 0.7272], ["H", "2i", 0.2137, 0.4985, 0.5891], ["H", "2i", 0.2649, 0.7621, 0.4822], ["H", "2i", 0.2851, 0.9445, 0.7389], ["H", "2i", 0.3823, 0.5856, 0.9779], ["H", "2i", 0.3737, 0.8864, 0.2981], ["H", "2i", 0.4228, 0.3273, 0.6056], ["H", "2i", 0.4105, 0.5955, 0.7439], ["H", "2i", 0.3966, 0.0534, 0.5713], ["H", "2i", 0.4717, 0.0781, 0.8836], ["H", "2i", 0.4224, 0.6174, 0.2191], ["U", "1a", 0, 0, 0], ["C", "2i", 0.0481, 0.6239, 0.2847], ["C", "2i", 0.1082, 0.7479, 0.4313], ["C", "2i", 0.1762, 0.4388, 0.7792], ["C", "2i", 0.2255, 0.5289, 0.9378], ["C", "2i", 0.2352, 0.1802, 0.8088], ["C", "2i", 0.2511, 0.5521, 0.704], ["C", "2i", 0.3694, 0.0671, 0.7818], ["C", "2i", 0.4497, 0.2964, 0.7038], ["C", "2i", 0.4724, 0.1235, 0.6812], ["O", "2i", 0.1021, 0.1656, 0.8706], ["O", "2i", 0.135, 0.1127, 0.2679], ["O", "2i", 0.2088, 0.9133, 0.9918], ["O", "2i", 0.2224, 0.2645, 0.1498], ["O", "2i", 0.3238, 0.3484, 0.3812]], "relaxed_in": "r²SCAN+rVV10", "before_relaxation": {"source": "a measured one from the Crystallography Open Database", "space_group": "P-1", "cell": {"a": 7.272, "b": 8.988, "c": 10.467, "alpha": 105.6, "beta": 102.7, "gamma": 98.12}, "sites": [["N", "2i", 0.221, 0.2369, 0.2673], ["N", "2i", 0.2811, 0.2956, 0.767], ["H", "2i", 0.0272, 0.6969, 0.4817], ["H", "2i", 0.0623, 0.8421, 0.4226], ["H", "2i", 0.0871, 0.6786, 0.2181], ["H", "2i", 0.0942, 0.5334, 0.2784], ["H", "2i", 0.1547, 0.6056, 0.9518], ["H", "2i", 0.196, 0.4492, 0.9877], ["H", "2i", 0.202, 0.6368, 0.7255], ["H", "2i", 0.2345, 0.4895, 0.6133], ["H", "2i", 0.2346, 0.756, 0.4626], ["H", "2i", 0.2801, 0.9526, 0.7288], ["H", "2i", 0.3679, 0.5718, 0.9746], ["H", "2i", 0.3813, 0.869, 0.2589], ["H", "2i", 0.389, 0.2784, 0.5998], ["H", "2i", 0.4031, 0.5816, 0.7511], ["H", "2i", 0.445, 0.0445, 0.604], ["H", "2i", 0.4468, 0.0509, 0.8675], ["H", "2i", 0.4499, 0.6367, 0.2555], ["U", "1a", 0, 0, 0], ["C", "2i", 0.0348, 0.6259, 0.2783], ["C", "2i", 0.0951, 0.7405, 0.4243], ["C", "2i", 0.1849, 0.4336, 0.7845], ["C", "2i", 0.2299, 0.5231, 0.9386], ["C", "2i", 0.2405, 0.1772, 0.8162], ["C", "2i", 0.2632, 0.5455, 0.7121], ["C", "2i", 0.3621, 0.0583, 0.7824], ["C", "2i", 0.4345, 0.2772, 0.6959], ["C", "2i", 0.4794, 0.119, 0.6987], ["O", "2i", 0.1164, 0.1682, 0.8824], ["O", "2i", 0.1181, 0.1061, 0.2596], ["O", "2i", 0.2003, 0.9107, 0.9979], ["O", "2i", 0.2199, 0.2583, 0.1514], ["O", "2i", 0.3109, 0.3354, 0.3757]]}}, "measured": ["Measured at 173 K: a = 7.272 Å, b = 8.988 Å, c = 10.467 Å, α = 105.60°, β = 102.70° and γ = 98.12° (Takao et al., Crystal Growth & Design, 2008; COD 4503513). The relaxed volume is 5.9% smaller. In the measured cell, the relaxed fractional coordinates put every atom but H within 0.20 Å of its measured place, and every H within 0.47 Å. A measured place of H is often rough, above all where it was found with X-rays, which hardly see H and put it too near the atom that it is bonded to."], "notes_on_the_results": {"notes": ["DFT reaches this structure both by itself and after a learned potential has taken the relaxation's first steps. No distortion of lower symmetry was looked for, except any that an order of spins or orbitals brings, so the crystal may be unstable against one.", "Its volume ends 6% smaller than in the measured structure from which it began. The calculation leaves out thermal and zero-point expansion.", "Through its 3 O, N1 shares an edge with 1 U. Through its 8 O, U shares edges with 2 N. That count leaves out C.", "The strongest bonds, judged by their lengths, form separate UC₁₈O₁₀N₄H₃₄ groups, and the shortest contact between those is H–O at 2.29 Å. Between atoms other than H it is C–O at 3.30 Å.", "No moments survive from a start with parallel spins.", "The band gap is direct, at the zone-boundary point k = (0.5, −0.5, 0). The conduction bands are as low at the zone-boundary point k = (0, 0.5, −0.5), to within 0.01 eV. Here k is in the reciprocal axes of the conventional cell."]}, "run_times": {"relaxation_and_ground_state": ["The learned potential PET-OMat, first guess at the structure, which DFT may not use (67 atoms): 51 s on 4 vCPUs (AMD EPYC).", "r²SCAN+rVV10 single point, 3 runs (67 atoms): from 7 s (12 k-points) to 14 s (20 k-points, spin-polarised) on 16 vCPUs (AMD EPYC), summing to 32 s.", "r²SCAN+rVV10 relaxation, unconverged (67 atoms, 18 k-points, 30 steps): 7.0 min on 16 vCPUs (AMD EPYC).", "r²SCAN+rVV10 relaxation, 4 runs (67 atoms): from 89 s (20 k-points, 2 steps) to 6.7 min (12 k-points, 20 steps) on 16 vCPUs (Intel Xeon), summing to 12 min.", "r²SCAN+rVV10 single point with band energies, 3 runs (67 atoms, 20 k-points): from 13 s (bands at 30 k-points) to 21 s (bands at 45 k-points) on 16 vCPUs (AMD EPYC), summing to 53 s.", "r²SCAN+rVV10+SOC single point with band energies, 2 runs (67 atoms, 12 k-points): 18 s (bands at 12 k-points) and 51 s (with a search for the band edges over many further k-points) on 16 vCPUs.", "Together these used 5.8 vCPU-hours."]}}